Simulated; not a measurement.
{"formula": "Pd4CuZn3", "space_group": "I4/mmm", "property": "optical response and colour of a metal", "method": {"name": "r²SCAN", "program": "dft", "known_error": "In our tests on 21 metals, its reflectance near 633 nm missed the measured one by 4 percentage points in the median, but by 19 to 28 in copper, TiN and AuAl₂, and in an earlier test by 38 in VN."}, "notes": ["The spectrum is that of independent particles, without local fields or spin–orbit coupling. The free electrons' damping isn't calculated, but taken as 0.1 eV. The transitions between bands are smeared by 0.1 eV, and their lifetimes, which would smooth peaks and dips, are left out.", "A reflectance is a flat surface's at normal incidence, and the colour is that of its mirror reflection in daylight. They and ε are means over polarisations. The film is free-standing and has that mean ε, and the sunlight is AM1.5G. The sphere is far smaller than the wavelength, and a value for a range is a mean over photon energy.", "The lowest plasmon is taken as the first energy at which ε₁ rises through zero with an ε₂ under 2, or under 5 if that zero is sharp."], "values": {"unscreened_plasma_energy_of_free_electrons_eV": 6.22, "least_unscreened_plasma_energy_over_polarisations_eV": 5.67, "polarisation_of_plasmon_and_onset": "across c", "lowest_plasmon_eV": null, "interband_onset_eV": null, "reflectance_percent": {"450 nm": 52, "550 nm": 55, "633 nm": 60, "650 nm": 61}, "permittivity_at_633_nm": {"ε1": -6.8, "ε2": 14}, "interband_ε2": {"0.5 eV": 31, "0.75 eV": 30, "1 eV": 23, "1.25 eV": 17, "1.5 eV": 16, "2 eV": 14, "3 eV": 9.2, "5 eV": 6.3}, "plasmonic_quality_−ε1/ε2_at_633_nm": 0.47, "colour_CIELAB": {"L*": 80, "a*": 3, "b*": 4, "C*": 5}, "sunlight_absorbed_by_an_opaque_piece_percent": 34, "daylight_through_a_10_nm_film_percent": 32, "width_of_hyperbolic_range_eV": 0.0, "absorption_of_a_small_sphere_in_water_um2_per_um3": {"400 to 700 nm": 23, "700 to 1350 nm": 5.5}, "mean_interband_ε2_from_800_to_2500_nm": 23}, "structure": {"cell": {"a": 4.312, "c": 11.792}, "sites": [["Pd", "8g", 0, 0.5, 0.1249], ["Cu", "2a", 0, 0, 0], ["Zn", "2b", 0, 0, 0.5], ["Zn", "4e", 0, 0, 0.2477]], "relaxed_in": "r²SCAN", "starting_structure": "a calculated one from the Alexandria database"}, "ground_state": {"method": "r²SCAN", "program": "dft", "energy_above_hull_meV_per_atom": 4, "magnetic_order": "none"}, "notes_on_the_results": {"notes": ["The free electrons' plasma energy is 6.22 eV (6.5 across c and 5.7 along c). The plasmon is given for light polarised across c, where the crystal conducts best. That polarisation's ε₁ first rises through zero at 4.22 eV, but with an ε₂ of 5.5 that is too damped to count as a plasmon. That polarisation has no plasmon up to 24 eV.", "For light polarised across c, the ε₂ of the transitions between bands is already over 1 at 0.3 eV, the lowest energy that is looked at, so no onset is given.", "At 633 nm, depending on the polarisation, it reflects 61% across c and 58% along c, a contrast of 3 points.", "The absorption of a small sphere of it in water has no strong, clear peak between 0.5 and 5 eV, but rises to 62 μm² per μm³ by 5 eV. The sphere's plasmon needs ε₁ near −3.5 and a small ε₂.", "From 5.75 eV to 6.08 eV, ε₁ is negative for one polarisation and positive for another, and that is the widest of several such stretches. But to count as hyperbolic it has to be larger in size than ε₂ in both, and no such range is 0.05 eV wide. Within that stretch it comes nearest at 5.84 eV, where ε is −0.18 + 4.9i across c and 0.19 + 4.8i along c."]}, "run_times": {"this_property": ["r²SCAN single point with independent-particle optics (8 atoms, 576 k-points, 123 bands, k·p interpolation between the k-points): 1.9 min on 4 vCPUs (AMD EPYC)."]}}